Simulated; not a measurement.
{"formula": "C3H18N9O8Ta", "space_group": "Pc", "property": "electric field gradients and quadrupole couplings", "method": {"name": "r²SCAN+rVV10", "program": "dft", "known_error": "In our tests on 74 crystals, 83 quadrupole couplings of various elements lay typically 10% from the measured ones, and within 25% four times in five, though small ones can be far off."}, "notes": ["The gradients are for atoms at rest. Vzz is the tensor's principal value of largest size. A coupling is the size of eQVzz/h, for the isotope's tabulated quadrupole moment Q (Stone, IAEA, INDC(NDS)-0833, 2021). A site's number counts its element's sites in the structure's order.", "Spin–orbit coupling is left out, which can move the gradients at and beside Ta. In our tests it moved some heavy elements' by next to nothing, and Bi's in Bi₂Se₃ by over half.", "Our tests had no ²H, and no ¹⁴N in a molecule. Where water or a CH₃, NH₃ or NH₄ group turns, a measured coupling is an average, and can be far smaller.", "The remaining notes are on the crystal's structure and ground state.", "In a crystal of molecules, the gap in r²SCAN+rVV10 was typically 35 to 45% narrower than by G₀W₀ in our tests."], "values": {"sites": {"Ta": {"Vzz_1e21_V_per_m2": -14.7, "asymmetry": 0.44, "isotope": "181Ta", "quadrupole_coupling_size_MHz": 1126, "highest_NQR_line_MHz": 236}, "C1": {"Vzz_1e21_V_per_m2": 2.8, "asymmetry": 0.06}, "C2": {"Vzz_1e21_V_per_m2": 2.86, "asymmetry": 0.11}, "C3": {"Vzz_1e21_V_per_m2": 2.94, "asymmetry": 0.04}, "O1": {"Vzz_1e21_V_per_m2": 29.1, "asymmetry": 0.27, "isotope": "17O", "quadrupole_coupling_size_MHz": 18.0, "highest_NQR_line_MHz": 5.33}, "O2": {"Vzz_1e21_V_per_m2": 28.8, "asymmetry": 0.25, "isotope": "17O", "quadrupole_coupling_size_MHz": 17.8, "highest_NQR_line_MHz": 5.28}, "O3": {"Vzz_1e21_V_per_m2": 27.9, "asymmetry": 0.37, "isotope": "17O", "quadrupole_coupling_size_MHz": 17.3, "highest_NQR_line_MHz": 5.05}, "O4": {"Vzz_1e21_V_per_m2": 28.3, "asymmetry": 0.36, "isotope": "17O", "quadrupole_coupling_size_MHz": 17.5, "highest_NQR_line_MHz": 5.13}, "O5": {"Vzz_1e21_V_per_m2": 28.0, "asymmetry": 0.36, "isotope": "17O", "quadrupole_coupling_size_MHz": 17.4, "highest_NQR_line_MHz": 5.08}, "O6": {"Vzz_1e21_V_per_m2": 29.1, "asymmetry": 0.26, "isotope": "17O", "quadrupole_coupling_size_MHz": 18.0, "highest_NQR_line_MHz": 5.34}, "O7": {"Vzz_1e21_V_per_m2": 27.3, "asymmetry": 0.38, "isotope": "17O", "quadrupole_coupling_size_MHz": 16.9, "highest_NQR_line_MHz": 4.94}, "O8": {"Vzz_1e21_V_per_m2": 29.8, "asymmetry": 0.26, "isotope": "17O", "quadrupole_coupling_size_MHz": 18.5, "highest_NQR_line_MHz": 5.47}, "N1": {"Vzz_1e21_V_per_m2": -7.84, "asymmetry": 0.41, "Vzz_axis": "at 85° to the line to its nearest atom, an H", "isotope": "14N", "quadrupole_coupling_size_MHz": 3.88, "highest_NQR_line_MHz": 3.3}, "N2": {"Vzz_1e21_V_per_m2": -8.19, "asymmetry": 0.36, "Vzz_axis": "at 87° to the line to its nearest atom, an H", "isotope": "14N", "quadrupole_coupling_size_MHz": 4.05, "highest_NQR_line_MHz": 3.4}, "N3": {"Vzz_1e21_V_per_m2": -8.21, "asymmetry": 0.35, "Vzz_axis": "at 87° to the line to its nearest atom, an H", "isotope": "14N", "quadrupole_coupling_size_MHz": 4.06, "highest_NQR_line_MHz": 3.4}, "N4": {"Vzz_1e21_V_per_m2": -7.74, "asymmetry": 0.42, "Vzz_axis": "at 88° to the line to its nearest atom, an H", "isotope": "14N", "quadrupole_coupling_size_MHz": 3.83, "highest_NQR_line_MHz": 3.27}, "N5": {"Vzz_1e21_V_per_m2": -8.33, "asymmetry": 0.35, "Vzz_axis": "at 81° to the line to its nearest atom, an H", "isotope": "14N", "quadrupole_coupling_size_MHz": 4.12, "highest_NQR_line_MHz": 3.45}, "N6": {"Vzz_1e21_V_per_m2": -7.51, "asymmetry": 0.43, "Vzz_axis": "at 87° to the line to its nearest atom, an H", "isotope": "14N", "quadrupole_coupling_size_MHz": 3.71, "highest_NQR_line_MHz": 3.18}, "N7": {"Vzz_1e21_V_per_m2": -7.26, "asymmetry": 0.48, "Vzz_axis": "at 90° to the line to its nearest atom, an H", "isotope": "14N", "quadrupole_coupling_size_MHz": 3.59, "highest_NQR_line_MHz": 3.12}, "N8": {"Vzz_1e21_V_per_m2": -8.52, "asymmetry": 0.34, "Vzz_axis": "at 81° to the line to its nearest atom, an H", "isotope": "14N", "quadrupole_coupling_size_MHz": 4.21, "highest_NQR_line_MHz": 3.51}, "N9": {"Vzz_1e21_V_per_m2": -7.39, "asymmetry": 0.46, "Vzz_axis": "at 86° to the line to its nearest atom, an H", "isotope": "14N", "quadrupole_coupling_size_MHz": 3.65, "highest_NQR_line_MHz": 3.16}, "H1": {"Vzz_1e21_V_per_m2": 3.19, "asymmetry": 0.21, "isotope": "2H", "quadrupole_coupling_size_MHz": 0.22, "highest_NQR_line_MHz": 0.177}, "H2": {"Vzz_1e21_V_per_m2": 3.12, "asymmetry": 0.2, "isotope": "2H", "quadrupole_coupling_size_MHz": 0.216, "highest_NQR_line_MHz": 0.173}, "H3": {"Vzz_1e21_V_per_m2": 3.26, "asymmetry": 0.17, "isotope": "2H", "quadrupole_coupling_size_MHz": 0.226, "highest_NQR_line_MHz": 0.179}, "H4": {"Vzz_1e21_V_per_m2": 3.51, "asymmetry": 0.17, "isotope": "2H", "quadrupole_coupling_size_MHz": 0.242, "highest_NQR_line_MHz": 0.192}, "H5": {"Vzz_1e21_V_per_m2": 3.15, "asymmetry": 0.19, "isotope": "2H", "quadrupole_coupling_size_MHz": 0.217, "highest_NQR_line_MHz": 0.173}, "H6": {"Vzz_1e21_V_per_m2": 3.44, "asymmetry": 0.17, "isotope": "2H", "quadrupole_coupling_size_MHz": 0.238, "highest_NQR_line_MHz": 0.188}, "H7": {"Vzz_1e21_V_per_m2": 3.05, "asymmetry": 0.21, "isotope": "2H", "quadrupole_coupling_size_MHz": 0.211, "highest_NQR_line_MHz": 0.169}, "H8": {"Vzz_1e21_V_per_m2": 3.17, "asymmetry": 0.19, "isotope": "2H", "quadrupole_coupling_size_MHz": 0.219, "highest_NQR_line_MHz": 0.175}, "H9": {"Vzz_1e21_V_per_m2": 3.04, "asymmetry": 0.21, "isotope": "2H", "quadrupole_coupling_size_MHz": 0.21, "highest_NQR_line_MHz": 0.168}, "H10": {"Vzz_1e21_V_per_m2": 2.79, "asymmetry": 0.21, "isotope": "2H", "quadrupole_coupling_size_MHz": 0.193, "highest_NQR_line_MHz": 0.155}, "H11": {"Vzz_1e21_V_per_m2": 3.19, "asymmetry": 0.21, "isotope": "2H", "quadrupole_coupling_size_MHz": 0.22, "highest_NQR_line_MHz": 0.177}, "H12": {"Vzz_1e21_V_per_m2": 3.62, "asymmetry": 0.17, "isotope": "2H", "quadrupole_coupling_size_MHz": 0.25, "highest_NQR_line_MHz": 0.198}, "H13": {"Vzz_1e21_V_per_m2": 3.07, "asymmetry": 0.2, "isotope": "2H", "quadrupole_coupling_size_MHz": 0.212, "highest_NQR_line_MHz": 0.17}, "H14": {"Vzz_1e21_V_per_m2": 2.98, "asymmetry": 0.21, "isotope": "2H", "quadrupole_coupling_size_MHz": 0.206, "highest_NQR_line_MHz": 0.165}, "H15": {"Vzz_1e21_V_per_m2": 3.74, "asymmetry": 0.18, "isotope": "2H", "quadrupole_coupling_size_MHz": 0.259, "highest_NQR_line_MHz": 0.205}, "H16": {"Vzz_1e21_V_per_m2": 3.01, "asymmetry": 0.2, "isotope": "2H", "quadrupole_coupling_size_MHz": 0.208, "highest_NQR_line_MHz": 0.167}, "H17": {"Vzz_1e21_V_per_m2": 3.51, "asymmetry": 0.18, "isotope": "2H", "quadrupole_coupling_size_MHz": 0.243, "highest_NQR_line_MHz": 0.193}, "H18": {"Vzz_1e21_V_per_m2": 2.77, "asymmetry": 0.21, "isotope": "2H", "quadrupole_coupling_size_MHz": 0.191, "highest_NQR_line_MHz": 0.154}}}, "structure": {"cell": {"a": 8.418, "b": 10.256, "c": 10.824, "beta": 127.09}, "sites": [["Ta", "2a", -0.0032, 0.2475, 0.0023], ["C", "2a", 0.0767, 0.2199, 0.4911], ["C", "2a", 0.5716, 0.056, 0.0913], ["C", "2a", 0.5815, 0.4048, 0.4684], ["O", "2a", -0.0037, 0.3593, 0.1575], ["O", "2a", 0.0213, 0.1439, 0.8552], ["O", "2a", 0.0751, 0.0907, 0.1402], ["O", "2a", 0.1065, 0.2778, 0.8837], ["O", "2a", 0.0958, 0.4247, 0.0985], ["O", "2a", 0.2544, 0.166, 0.1867], ["O", "2a", 0.71, 0.1959, 0.8907], ["O", "2a", 0.7244, 0.3163, 0.8216], ["N", "2a", 0.04, 0.342, 0.4398], ["N", "2a", 0.0973, 0.1883, 0.6195], ["N", "2a", 0.0949, 0.1272, 0.4142], ["N", "2a", 0.4851, 0.1608, 0.0026], ["N", "2a", 0.4728, 0.3107, 0.4703], ["N", "2a", 0.507, 0.4716, 0.3389], ["N", "2a", 0.526, 0.0153, 0.1827], ["N", "2a", 0.7037, 0.0117, 0.5857], ["N", "2a", 0.7627, 0.4309, 0.5958], ["H", "2a", 0.0469, 0.3641, 0.3515], ["H", "2a", 0.0369, 0.4159, 0.5011], ["H", "2a", 0.0716, 0.1438, 0.3118], ["H", "2a", 0.082, 0.2548, 0.6807], ["H", "2a", 0.1073, 0.0925, 0.6481], ["H", "2a", 0.1148, 0.0327, 0.4476], ["H", "2a", 0.3728, 0.2605, 0.3705], ["H", "2a", 0.3642, 0.2038, 0.9855], ["H", "2a", 0.3606, 0.4582, 0.2482], ["H", "2a", 0.4273, 0.068, 0.189], ["H", "2a", 0.5362, 0.1943, 0.9441], ["H", "2a", 0.5338, 0.2664, 0.5731], ["H", "2a", 0.5885, 0.457, 0.8352], ["H", "2a", 0.591, 0.0667, 0.7486], ["H", "2a", 0.7474, 0.0269, 0.025], ["H", "2a", 0.8044, 0.0715, 0.6755], ["H", "2a", 0.8192, 0.375, 0.6908], ["H", "2a", 0.8351, 0.484, 0.1074]], "relaxed_in": "r²SCAN+rVV10", "starting_structure": "a measured one from the Crystallography Open Database"}, "ground_state": {"method": "r²SCAN+rVV10", "program": "dft", "energy_above_hull_meV_per_atom": 324, "magnetic_order": "none"}, "notes_on_the_results": {"notes": ["By Löwdin's projections, N3's p orbital along the axis of Vzz holds 1.69 electrons, and the two across it 1.29 each on average; N5's p orbital along the axis of Vzz holds 1.69 electrons, and the two across it 1.28 each on average; N8's p orbital along the axis of Vzz holds 1.70 electrons, and the two across it 1.28 each on average. These counts move charge from anions to cations, so they compare only between sites with like neighbours, and to about 0.03 electron. In our tests such counts followed large changes of a gradient, but not always those of about 10%."]}, "run_times": {"this_property": ["r²SCAN+rVV10 single point with electric field gradients (78 atoms, 60 k-points): 61 s on 16 vCPUs (Intel Xeon).", "r²SCAN+rVV10 single point (78 atoms, 60 k-points): 2.5 min on 16 vCPUs (Intel Xeon).", "Together these used 57 vCPU-minutes."]}}